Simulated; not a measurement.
{"formula": "C14H15ClO2", "space_group": "P2_1", "property": "electric field gradients and quadrupole couplings", "method": {"name": "r²SCAN+rVV10", "program": "dft", "known_error": "In our tests on 74 crystals, 83 quadrupole couplings of various elements lay typically 10% from the measured ones, and within 25% four times in five, though small ones can be far off."}, "notes": ["The gradients are for atoms at rest. Vzz is the tensor's principal value of largest size. A coupling is the size of eQVzz/h, for the isotope's tabulated quadrupole moment Q (Stone, IAEA, INDC(NDS)-0833, 2021). A site's number counts its element's sites in the structure's order.", "Our tests had no ²H. Where water or a CH₃, NH₃ or NH₄ group turns, a measured coupling is an average, and can be far smaller.", "The remaining notes are on the crystal's structure and ground state.", "In a crystal of molecules, the gap in r²SCAN+rVV10 was typically 35 to 45% narrower than by G₀W₀ in our tests."], "caution": "Some of these results are doubtful; see the notes after them.", "values": {"sites": {"C1": {"Vzz_1e21_V_per_m2": 2.83, "asymmetry": 0.07}, "C2": {"Vzz_1e21_V_per_m2": -0.83, "asymmetry": 0.24}, "C3": {"Vzz_1e21_V_per_m2": -0.62, "asymmetry": 0.98}, "C4": {"Vzz_1e21_V_per_m2": 0.56, "asymmetry": 0.93}, "C5": {"Vzz_1e21_V_per_m2": 2.82, "asymmetry": 0.23}, "C6": {"Vzz_1e21_V_per_m2": 2.52, "asymmetry": 0.24}, "C7": {"Vzz_1e21_V_per_m2": -0.88, "asymmetry": 0.9}, "C8": {"Vzz_1e21_V_per_m2": 5.88, "asymmetry": 0.27}, "C9": {"Vzz_1e21_V_per_m2": 2.91, "asymmetry": 0.32}, "C10": {"Vzz_1e21_V_per_m2": 2.78, "asymmetry": 0.1}, "C11": {"Vzz_1e21_V_per_m2": -3.53, "asymmetry": 0.75}, "C12": {"Vzz_1e21_V_per_m2": 0.94, "asymmetry": 0.79}, "C13": {"Vzz_1e21_V_per_m2": -0.44, "asymmetry": 0.64}, "C14": {"Vzz_1e21_V_per_m2": 2.49, "asymmetry": 0.25}, "H1": {"Vzz_1e21_V_per_m2": 2.64, "asymmetry": 0.04, "isotope": "2H", "quadrupole_coupling_size_MHz": 0.183, "highest_NQR_line_MHz": 0.139}, "H2": {"Vzz_1e21_V_per_m2": 2.88, "asymmetry": 0.07, "isotope": "2H", "quadrupole_coupling_size_MHz": 0.199, "highest_NQR_line_MHz": 0.153}, "H3": {"Vzz_1e21_V_per_m2": 2.55, "asymmetry": 0.04, "isotope": "2H", "quadrupole_coupling_size_MHz": 0.176, "highest_NQR_line_MHz": 0.134}, "H4": {"Vzz_1e21_V_per_m2": 2.64, "asymmetry": 0.04, "isotope": "2H", "quadrupole_coupling_size_MHz": 0.182, "highest_NQR_line_MHz": 0.139}, "H5": {"Vzz_1e21_V_per_m2": 2.76, "asymmetry": 0.02, "isotope": "2H", "quadrupole_coupling_size_MHz": 0.191, "highest_NQR_line_MHz": 0.144}, "H6": {"Vzz_1e21_V_per_m2": 2.78, "asymmetry": 0.02, "isotope": "2H", "quadrupole_coupling_size_MHz": 0.192, "highest_NQR_line_MHz": 0.145}, "H7": {"Vzz_1e21_V_per_m2": 2.86, "asymmetry": 0.06, "isotope": "2H", "quadrupole_coupling_size_MHz": 0.197, "highest_NQR_line_MHz": 0.151}, "H8": {"Vzz_1e21_V_per_m2": 2.74, "asymmetry": 0.01, "isotope": "2H", "quadrupole_coupling_size_MHz": 0.189, "highest_NQR_line_MHz": 0.142}, "H9": {"Vzz_1e21_V_per_m2": 2.56, "asymmetry": 0.05, "isotope": "2H", "quadrupole_coupling_size_MHz": 0.177, "highest_NQR_line_MHz": 0.135}, "H10": {"Vzz_1e21_V_per_m2": 2.84, "asymmetry": 0.07, "isotope": "2H", "quadrupole_coupling_size_MHz": 0.196, "highest_NQR_line_MHz": 0.15}, "H11": {"Vzz_1e21_V_per_m2": 3.27, "asymmetry": 0.17, "isotope": "2H", "quadrupole_coupling_size_MHz": 0.226, "highest_NQR_line_MHz": 0.179}, "H12": {"Vzz_1e21_V_per_m2": 2.76, "asymmetry": 0.03, "isotope": "2H", "quadrupole_coupling_size_MHz": 0.191, "highest_NQR_line_MHz": 0.145}, "H13": {"Vzz_1e21_V_per_m2": 2.73, "asymmetry": 0.01, "isotope": "2H", "quadrupole_coupling_size_MHz": 0.189, "highest_NQR_line_MHz": 0.142}, "H14": {"Vzz_1e21_V_per_m2": 2.69, "asymmetry": 0.01, "isotope": "2H", "quadrupole_coupling_size_MHz": 0.186, "highest_NQR_line_MHz": 0.14}, "H15": {"Vzz_1e21_V_per_m2": 2.87, "asymmetry": 0.07, "isotope": "2H", "quadrupole_coupling_size_MHz": 0.199, "highest_NQR_line_MHz": 0.152}, "O1": {"Vzz_1e21_V_per_m2": 15.9, "asymmetry": 0.99, "isotope": "17O", "quadrupole_coupling_size_MHz": 9.84, "highest_NQR_line_MHz": 2.61}, "O2": {"Vzz_1e21_V_per_m2": -16.5, "asymmetry": 0.15, "isotope": "17O", "quadrupole_coupling_size_MHz": 10.2, "highest_NQR_line_MHz": 3.05}, "Cl": {"Vzz_1e21_V_per_m2": 34.7, "asymmetry": 0.1, "Vzz_axis": "towards a neighbouring C", "isotope": "35Cl", "quadrupole_coupling_size_MHz": 68.6, "highest_NQR_line_MHz": 34.3}}}, "structure": {"cell": {"a": 6.434, "b": 6.304, "c": 14.415, "beta": 96.24}, "sites": [["C", "2a", 0.014, -0.0055, 0.1441], ["C", "2a", 0.0185, 0.8932, 0.3151], ["C", "2a", 0.0168, 0.1495, 0.6876], ["C", "2a", 0.0292, 0.5692, 0.4125], ["C", "2a", 0.0776, 0.5, 0.7725], ["C", "2a", 0.0892, 0.5734, 0.9384], ["C", "2a", 0.1329, 0.5386, 0.2524], ["C", "2a", 0.2457, 0.6368, 0.4501], ["C", "2a", 0.253, 0.9379, 0.3416], ["C", "2a", 0.2719, 0.5992, 0.7727], ["C", "2a", 0.2866, 0.661, 0.9369], ["C", "2a", 0.3611, 0.5795, 0.2939], ["C", "2a", 0.3669, 0.7324, 0.3776], ["C", "2a", 0.3773, 0.6806, 0.8542], ["H", "2a", 0.0259, 0.3953, 0.4151], ["H", "2a", 0.0187, 0.5625, 1.0032], ["H", "2a", 0.0614, 0.4544, 0.6271], ["H", "2a", 0.0819, 0.1259, 0.5407], ["H", "2a", 0.0994, 0.3691, 0.2514], ["H", "2a", 0.1064, 0.5933, 0.1802], ["H", "2a", 0.1674, 0.9255, 0.1418], ["H", "2a", 0.1789, 0.1154, 0.7144], ["H", "2a", 0.3262, 0.9851, 0.2792], ["H", "2a", 0.3406, 0.6122, 0.7075], ["H", "2a", 0.4205, 0.1221, 0.4301], ["H", "2a", 0.4395, 0.4315, 0.3162], ["H", "2a", 0.4514, 0.652, 0.2421], ["H", "2a", 0.4731, 0.2689, 0.5933], ["H", "2a", 0.5298, 0.754, 0.8545], ["O", "2a", 0.2717, 0.1035, 0.4081], ["O", "2a", 0.3135, 0.6174, 0.5326], ["Cl", "2a", 0.4297, 0.7348, 0.041]], "relaxed_in": "r²SCAN+rVV10", "starting_structure": "a measured one from the Crystallography Open Database"}, "ground_state": {"method": "r²SCAN+rVV10", "program": "dft", "energy_above_hull_meV_per_atom": 166, "magnetic_order": "none"}, "notes_on_the_results": {"notes": ["Among the atoms of Cl, Vzz lies along 2 different directions.", "By Löwdin's projections, Cl's p orbital along the axis of Vzz holds 1.28 electrons, and the two across it 1.94 each on average. These counts move charge from anions to cations, so they compare only between sites with like neighbours, and to about 0.03 electron. In our tests such counts followed large changes of a gradient, but not always those of about 10%.", "Where the asymmetry is near 1, Vzz's sign and axis say little."]}, "run_times": {"this_property": ["r²SCAN+rVV10 single point with electric field gradients (64 atoms, 64 k-points): 39 s on 16 vCPUs (Intel Xeon).", "r²SCAN+rVV10 single point (64 atoms, 64 k-points): 47 s on 16 vCPUs (Intel Xeon).", "Together these used 23 vCPU-minutes."]}}